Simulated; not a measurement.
{"step": "RuO(EtCp)* → Ru(EtCp)* + O*", "covered_by": "O*, 16 in the cell, or 11.8 a nm²", "abbreviations": {"EtCp": "ethylcyclopentadienyl, C7H9"}, "face": "Ru(10-15)", "about": "Part of a network of reactions for the thermal atomic layer deposition of Ru on itself. The slab was cut from the crystal at rev-vdW-DF2's lattice (a = 2.711, c = 4.276 Å), and is 7.2 Å thick, with its lowest 50% of atoms held. It has narrow (0001) terraces, between steps of both close-packed sorts. In rev-vdW-DF2's tests of this slab with Cl, CO and an adatom, a finer k-mesh than the energies' moved an energy of adsorption by up to 0.01 eV (0.6%), a wider cell (where the site was the same) by 0.01 eV (0.6%), and more held layers by 0.13 eV (7.0%), where the percentages are of those energies' mean size.", "method": "Plane-wave PAW DFT in our DFT code. rev-vdW-DF2 made the structures and vibrations, from starts that learned potentials proposed, and r²SCAN+rVV10, optB88-vdW and RPBE are single points on those structures. optB88-vdW is close kin to rev-vdW-DF2, so their agreement shows little. RPBE has no dispersion, so it binds large fragments too weakly, to the slab and to each other. A star marks what is adsorbed. Energies are electronic, with no zero-point energy unless they say so. PET-MAD ran with D3 dispersion. The slab is Ru80, with its lowest 40 atoms held, in a cell of 1.35 nm² by 25 Å, with a dipole correction. Its k-mesh is 2×2 shifted for structures and 3×3 for energies, which are extrapolated from a Gaussian smearing of 0.2 eV. Each energy had a search for lower electronic states. rev-vdW-DF2's also tested for a magnet, and the other methods have spin only where it found one. In a bond or a structure the slab's atoms are marked (s) and the layer's (l), and z is from the slab's highest atom under the layer alone. Atoms count as bonded within 1.22 times the sum of their covalent radii plus 0.1 Å, and hollows of different stacking aren't told apart. Wavenumbers are with the slab held still, so by the reduced mass the stretch of a bond to one of its atoms is too low, by up to about half where that atom is much the lighter. The layer is held still too, so the stretch of a heavy atom's bond to one of its light atoms can be several times too low. The layer's copies are spectators, and whatever the equation names is added to them. Every structure has that same count, which stay whole on the slab but are arranged anew, and its energy is taken against the layer alone, as its own search arranged it, which needn't be the lowest way. What is added can squeeze the spectators into the rest of a small cell, which can cost more than on a wide face at this coverage. Only a metal atom that is added, bare or in a complex, may bond to spectators, and not if one of its ligands is their like. Any other bond to one counts as another species, and so as another step. Whether such a layer would form, or last at a process's temperature, isn't tested here. Each reactant and product is at its lowest found, in a cell of its own with the whole layer.", "the_layer_alone_in_rev-vdW-DF2": {"copies_by_their_bonds": {"O to 3 Ru": 12, "O to 2 Ru": 4}}, "search": "The learned potential PET-MAD began 18 scans and 40 guesses with the bonds half made, tried tops in 112 further arrangements of the spectators, and refined the lowest. DFT tried 3 of its lowest paths, and a lower one may exist. Moves between sites, of the spectators too, are taken to be faster than the step.", "known_errors": ["Against 15 barriers of small molecules on Ru, Rh, Ir and NiAl, derived from measurements (three are those of functionals that match molecular beams, one of them RPBE), the mean absolute error was 0.41 eV (46% of the mean size) in rev-vdW-DF2, 0.50 (55%) in r²SCAN+rVV10, 0.35 (39%) in optB88-vdW and 0.16 (18%) in RPBE. On average rev-vdW-DF2 put the 7 from the gas 0.56 eV (77%) too low, the 5 splittings on the surface 0.29 eV (31%) too low and the 3 recombinations 0.28 eV (22%) too high. In rev-vdW-DF2, 29 differences between them of over 0.2 eV (0.87 on average) were 58% off, and 86% had the right sign. So rev-vdW-DF2 missed our pass mark (0.2 eV and 25%, with differences under 50% off and 85% right in sign). RPBE met it. Trends between faces are barely tested. No measured case had a halogen, a precursor or a large ligand, or was on Mo or a silicide.", "In all 26 whole reactions that were checked against tabulated enthalpies (of metal halides, carbonyls and RuO₄), all four methods put the way from the gaseous precursor to the film too far uphill, by a mean 1.6 to 1.9 eV a molecule (47% to 57% of the mean size). Their spread doesn't show this error, and how it's shared among the steps is unknown.", "That check is of clean faces. Among spectators only two values were checked, water's binding among O on Ru and CO's barrier to burning among O on Rh (with 0.44 of a layer, against the measured 0.5), and the mean absolute error was 0.18 eV (20% of the mean size) in rev-vdW-DF2, 0.33 (37%) in r²SCAN+rVV10, 0.18 (21%) in optB88-vdW and 0.27 (30%) in RPBE. These are too few for a pass.", "A lower arrangement may exist. A fragment that is no step's reactant has seldom had such a start.", "Of 161 random states and tops on covered faces, a search twice as long from another seed found one lower by over 0.1 eV for 29 (18%), by 1.12 eV at most, and only a higher one for 25. It found one for 1 of the 2 that had none.", "In 14 random cases with no spin in the narrower cells, VASP's r²SCAN+rVV10 gave the saddles' heights over their two ends within 0.008 eV of this program's on average (1.0% of their mean size), and 0.04 eV at worst."], "outcome": "The top is a saddle that was converged on DFT's forces, with a negative curvature along its mode. DFT relaxations from its two sides gave the structures before and after it. Those could stop at 0.05 eV/Å, so either may be a shelf and no true minimum.", "top_above_the_reactants_eV": {"covered": {"rev-vdW-DF2": 0.98, "r²SCAN+rVV10": 1.04, "optB88-vdW": 0.96, "RPBE": 1.36, "range": "0.40 eV, 37% of their mean size (0.08 eV without RPBE)"}, "clean": {"r²SCAN+rVV10": 0.6, "optB88-vdW": 0.3, "RPBE": 0.26}}, "rise_of_the_top_from_the_clean_face_eV": {"r²SCAN+rVV10": 3.54, "optB88-vdW": 3.2, "RPBE": 3.56, "signs": "agree"}, "rates": {"about": "By transition-state theory, at kT/h over the highest in free energy of the top and the two sides, with no tunnelling, diffusion or count of equivalent paths. Where two fragments meet, a constant is per site, and is to be multiplied by both coverages. The adsorbate's atoms vibrate harmonically on a rigid slab, with imaginary modes and those under 50 cm⁻¹ raised to that, which understates the entropy of what is loosely bound. They leave out the layer's own vibrations and the entropy of its arrangements. The products apart have no energy here, so no rise to them is counted.", "°C": [200, 300, 400], "forward": {"rev-vdW-DF2_zero_point_change_to_the_top_eV": -0.03, "rev-vdW-DF2_prefactor_over_the_top_at_300_°C_per_s": "3.8e+12", "log10_rate_constant_per_s": {"rev-vdW-DF2": [2.4, 4.2, 5.5], "r²SCAN+rVV10": [1.9, 3.8, 5.1], "optB88-vdW": [2.7, 4.5, 5.7], "RPBE": [-1.6, 0.9, 2.7], "range": [4.3, 3.6, 3.0], "range_without_RPBE": [0.8, 0.7, 0.6]}}}, "in_rev-vdW-DF2": {"apart": {"RuO(EtCp)*": "Ru to 5 Ru; O to 2 Ru", "O*": "O to 3 Ru"}, "along_the_path": {"before": {"eV_against_the_top_on_the_structures_mesh": -0.68, "parting_Ru1–O18_Å": 1.97, "bonded": "Ru to 5 Ru; O to 2 Ru"}, "top": {"eV_against_the_top_on_the_structures_mesh": 0.0, "parting_Ru1–O18_Å": 2.51, "bonded": "Ru to 5 Ru; O to 2 Ru"}, "after": {"eV_against_the_top_on_the_structures_mesh": -0.09, "parting_Ru1–O18_Å": 2.88, "bonded": "Ru to 5 Ru; O to 2 Ru"}}, "at_the_top": {"bonds_to_the_slab_Å": {"Ru1–Ru(s)": [2.69, 2.69, 2.71, 2.74, 2.76], "O18–Ru(s)": [1.86, 2.0]}, "own_bonds_Å": {"C2–C6": 1.53, "Ru1–C9": 2.34, "C6–C9": 1.49, "Ru1–C10": 2.32, "C9–C10": 1.42, "Ru1–C12": 2.3, "C10–C12": 1.43, "Ru1–C14": 2.27, "C12–C14": 1.42, "Ru1–C16": 2.27, "C9–C16": 1.44, "C14–C16": 1.43}, "bader_charge_e": 0.05, "bader_charges_e": {"Ru1": 0.45, "C2": 0.03, "C6": 0.07, "C9": -0.05, "C10": -0.07, "C12": -0.06, "C14": -0.07, "C16": -0.11, "O18": -0.72}, "work_function_eV": {"the_layer_alone": 6.55, "with_it": 5.52}, "wavenumbers_cm-1": "138i 47 70 87 120 134 157 185 199 227 247 278 318 337 419 451 544 558 605 608 744 812 837 873 895 926 945 978 1014 1028 1048 1057 1066 1186 1222 1241 1295 1342 1364 1372 1387 1394 1445 1459 1463 2946 2951 2975 3015 3030 3147 3158 3166 3180", "to_the_nearest_spectators_Å": ["H17–O(l) 2.12", "H17–O(l) 2.29", "O18–O(l) 2.45"], "structure_Å": "Ru1 0.00 0.00 0.81; C2 0.01 -3.59 3.45; H3 -0.34 -4.62 3.50; H4 0.19 -3.24 4.48; H5 0.97 -3.58 2.91; C6 -1.03 -2.72 2.74; H7 -1.21 -3.12 1.74; H8 -2.01 -2.80 3.24; C9 -0.69 -1.27 2.65; C10 0.55 -0.65 2.97; H11 1.49 -1.17 3.18; C12 0.38 0.77 2.94; H13 1.16 1.50 3.14; C14 -0.96 1.05 2.58; H15 -1.41 2.03 2.47; C16 -1.62 -0.20 2.38; H17 -2.68 -0.33 2.23; O18 2.41 0.41 1.39; Ru(s) 0.72 0.14 -1.78; Ru(s) -1.61 1.26 -1.01; Ru(s) -1.35 -1.39 -1.06; Ru(s) 2.11 1.60 0.00; Ru(s) 2.38 -1.00 -0.03; O(l) -3.79 -1.73 1.08; O(l) -4.14 0.95 1.02; O(l) 4.28 -0.89 0.49"}}, "notes": ["Ru(EtCp)* is bonded to a spectator, which the reactant and the top weren't allowed to be. So the two sides aren't alike, and no energy or rate is taken from the products.", "RuO(EtCp)* is bound differently on the clean face (Ru to 5 Ru; H to 1 Ru; C to 1 Ru (×4); C to 2 Ru; O to 2 Ru), so the two faces' values are of unlike states.", "The two faces' tops are bound in unlike ways, so their difference includes a change of path."], "doubts": ["Some of these results are doubtful; see the notes after them."], "notes_on_the_results": {"doubts": ["RuO(EtCp)* on the clean face has a ring that lies on the slab, and holds its Ru by only one carbon, so it's well on the way to splitting."]}, "run_times": ["a search for a fragment's layers with the learned potential PET-MAD (112 atoms): 3,385 s on 16 vCPUs (AMD EPYC).", "anneals by molecular dynamics, and relaxations with a learned potential, and not DFT (96 atoms): 122 s on one shared H100.", "relaxations with a learned potential, and not DFT (96 atoms): 2 s on one shared H100.", "rev-vdW-DF2 relaxation of a slab in our DFT code, 5 runs (96 atoms): 98 to 190 s each on 16 vCPUs (AMD EPYC, Intel Xeon).", "rev-vdW-DF2 single point on a slab in our DFT code, with a search for lower electronic states, 4 runs (96 to 114 atoms): 48 to 1,014 s each on 16 vCPUs (AMD EPYC, Intel Xeon).", "a search for a fragment's poses with the learned potential PET-MAD (98 atoms): 1,183 s on 16 vCPUs (Intel Xeon).", "a search for a step's saddles with the learned potential PET-MAD, 2 runs (98 to 114 atoms): 670 to 3,080 s each on 16 vCPUs (AMD EPYC, Intel Xeon).", "a search for a fragment's poses among spectators with the learned potential PET-MAD (114 atoms): 944 s on 16 vCPUs (Intel Xeon).", "rev-vdW-DF2 search for a saddle and its ends in our DFT code, with the learned potential PET-MAD choosing the steps (114 atoms): 1,519 s on 16 vCPUs (AMD EPYC).", "r²SCAN+rVV10 single point on a slab in our DFT code, with a search for lower electronic states, 2 runs (96 to 114 atoms): 405 to 615 s each on 16 vCPUs (Intel Xeon).", "optB88-vdW single point on a slab in our DFT code, with a search for lower electronic states, 2 runs (96 to 114 atoms): 70 to 144 s each on 16 vCPUs (AMD EPYC, Intel Xeon).", "RPBE single point on a slab in our DFT code, with a search for lower electronic states, 2 runs (96 to 114 atoms): 100 to 225 s each on 16 vCPUs (AMD EPYC, Intel Xeon).", "rev-vdW-DF2 force constants of an adsorbate by finite differences in our DFT code, 3 runs (114 atoms): 1,329 to 3,343 s each on 16 vCPUs (AMD EPYC, Intel Xeon)."]}